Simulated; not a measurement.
{"property": "cleavage", "host": "TiN", "host_structure": "rock-salt", "plane": "(1 1 0)", "series": ["The cleavage of rock-salt TiN", "The cleavage of rock-salt crystals on (1 1 0)"], "definition": "The work of separation is the energy to part the crystal at a cut, per unit area, and so is the sum of the two new faces' energies. The rigid one moves the two sides apart with no atom relaxed, and the traction is its slope with the opening. The cut is the one with the lowest relaxed work that was found in the plane's own cell, and the lowest work also counts any wider cell that was searched. Griffith's toughness is the stress intensity at which a sharp mode-I crack on this plane releases the lowest work, by anisotropic elasticity in plane strain. It is given as a range over the directions of the crack's front. It leaves out lattice trapping and plastic flow, so a ductile metal's real toughness is far higher. The z axis is the plane's normal, so a slab's upper face is (1 1 0).", "method": "r²SCAN in VASP 6.6.1 (a patched build), on 22 atoms that are 16.5 Å thick, in a cell of 2.99 × 4.23 Å, with about 12.5 Å of vacuum once they're apart. The learned potential PET-MAD ranked 2 cuts of the plane's own cell, and searched the lowest for other forms, in 34 relaxations from shakes and bursts of heat. It searched 3 doubled cells likewise, for reconstructions and stepped cuts, in 934 more. r²SCAN then relaxed the starts that are listed, and every value and structure here is DFT's. No atom was added or removed, and a reconstruction of a longer period would be missed. Forms in which N or O pairs as in a molecule were left out, where there was any other. Proposed forms in which a layer peels off were left out, since in a metastable crystal they begin another phase. So were clean faces on which the search's heat or hard shakes had put an atom on another element's site, or sunk one metal below another, which takes diffusion. The slab's middle, with 6 of its atoms, was held as in the crystal. The rest was relaxed on 64 k-points, and the energy is on 162 k-points, with Methfessel–Paxton smearing of 0.2 eV and, where its faces differ, a dipole correction. A relaxation had that only if the slab has a gap and its two vacuum levels differ by over 1 eV. The closed cell has the same points in the plane, and its cut was opened by lengthening its third vector, with fewer points along that as it opens, which can move the curve's tail by up to 3% of the work. All values are from plane waves to 600 eV and the PAW datasets Ti_sv_GW and N_GW_new. Stresses were corrected for the basis's Pulay stress. Moments, parallel on each face, were tried on any d elements among the atoms that lose bonds, and then also on any C or N that loses about three or more. A magnetic state is given if it's over 4 meV lower, so where moments are just setting in, a traction can be too high by a few per cent of the peak. PBEsol, RPBE and r²SCAN+rVV10 repeated the key energies, and the traction at r²SCAN's peak, as single points on its structures, strained to their own lattices, but for r²SCAN+rVV10, which is on r²SCAN's. The other functionals had the starting moments of r²SCAN's magnetic states, and tried no others. Bader's charges are from critic2. Neighbours are listed out to 2.58 Å, or to 1.22 times the nearest one's distance if that is more, and gaps are those on the k-mesh. There is no spin–orbit coupling, zero-point motion or temperature.", "known_errors": "The main method missed its check against published measurements, most of them taken from abstracts or at second hand: Griffith's toughness was off by 64% (1.3 MPa√m) at the median of 12 measured planes of metallic crystals, and too low in 9, as plastic flow adds to the real one, and the order was right in 60% of the pairs whose measurements differ by over 30%. The plane of lowest toughness was one that is seen to cleave most readily in 36 of 47 crystals. In a sample of planes, a finer k-mesh or a thicker slab moved the work by under 1%, but by 3% where a face reconstructs deeply. Single points in a second code, our DFT code, on the same structures gave most works within 2%, and all within about 4%. With dispersion a slab still attracts its images: twice the vacuum raised such functionals' works by up to 0.013 J/m², which is 3% of a layered crystal's. A harder search of the wider cells was then added wherever a wider form competes, except in metallic elements, but such a plane may have a still lower one. The traction is that of the cut of the lowest rigid work, and on the learned potential another cut's peak is over 10% lower in 4% of planes.", "doubts": ["Some of these results are doubtful; see the notes after them."], "rigid_work_of_separation_J_per_m2": {"r2SCAN": 6.62, "PBEsol": 6.81, "RPBE": 5.52, "r2SCAN+rVV10": 7.25}, "relaxed_work_of_separation_J_per_m2": {"r2SCAN": 5.96, "PBEsol": 6.05, "RPBE": 4.77, "r2SCAN+rVV10": 6.59}, "relaxed_work_of_separation_in_a_wider_cell_J_per_m2": {"r2SCAN": 4.52, "PBEsol": 4.62, "RPBE": 3.36, "r2SCAN+rVV10": 5.2}, "agreement_on_the_lowest_work": "The methods span 1.84 J/m², or 42% of their mean size.", "peak_traction_GPa": {"r2SCAN": 47.1, "PBEsol": 48.2, "RPBE": 40.3, "r2SCAN+rVV10": 48.9}, "agreement_on_the_traction": "The methods span 8.6 GPa, or 19% of their mean size.", "opening_at_the_peak_r2SCAN_ang": 0.54, "Griffith_toughness_r2SCAN_MPa_sqrt_m": [1.52, 1.57], "stiffness_along_the_normal_r2SCAN_GPa": 564, "cut": {"bonds_broken_in_the_cell": "4 Ti–N of 2.12 Å", "outermost_atoms": "1 Ti + 1 N on both faces", "gap_between_its_atomic_planes_ang": 1.5, "bonds_broken_per_nm2": 31.6, "rigid_work_per_broken_bond_r2SCAN_eV": 1.31}, "perfect_crystal_r2SCAN": {"space_group": "Fm-3m (225)", "conventional_cell_to_which_the_indices_refer": {"a_ang": 4.231}, "atoms": [{"element": "Ti", "neighbours_ang": "6 N at 2.116", "bader_charge_e": 1.82}, {"element": "N", "neighbours_ang": "6 Ti at 2.116", "bader_charge_e": -1.82}]}, "rigid_opening_r2SCAN": {"columns": ["opening_ang", "energy_J_per_m2", "traction_GPa", "largest_moment_muB"], "rows": ["0 | 0.0 | -0.01 | –", "0.15 | 0.219 | 26.5 | –", "0.3 | 0.738 | 40.7 | –", "0.45 | 1.4 | 46.3 | –", "0.54 | 1.822 | 47.1 | –", "0.6 | 2.104 | 46.8 | –", "0.8 | 3.01 | 42.8 | –", "1.05 | 3.983 | 34.4 | –", "1.4 | 4.985 | 22.9 | –", "1.9 | 5.777 | 10.5 | 0.44", "2.6 | 6.262 | 4.15 | 0.46", "3.6 | 6.516 | 1.25 | 0.47", "apart | 6.623 | – | 0.47"]}, "starts_on_the_coarser_mesh_r2SCAN": [{"start": "the rigid cut", "work_J_per_m2": 5.96, "ended": "as the one given"}, {"start": "a shake of the best", "work_J_per_m2": 5.96}, {"start": "the potential's lowest", "cells": 2, "cut": "another, which is stepped", "work_J_per_m2": 4.52, "ended": "as the one given"}, {"start": "the potential's lowest", "cells": 2, "cut": "another, which is stepped", "work_J_per_m2": 5.9}], "relaxed_slab_r2SCAN": {"work_function_eV": 2.99, "outermost_atoms_of_either_face": [{"element": "N", "depth_ang": 0.0, "moved_outwards_ang": -0.04, "moved_sideways_ang": 0.0, "neighbours_ang": "2 Ti at 2.015, 2 Ti at 2.120", "bader_charge_e": -1.65}, {"element": "Ti", "depth_ang": 0.14, "moved_outwards_ang": -0.18, "moved_sideways_ang": 0.0, "neighbours_ang": "2 N at 1.980, 2 N at 2.120", "bader_charge_e": 1.61}, {"element": "Ti", "depth_ang": 1.35, "moved_outwards_ang": 0.1, "moved_sideways_ang": 0.0, "neighbours_ang": "2 N at 2.015, 2 N at 2.117, 2 N at 2.202", "bader_charge_e": 1.85}, {"element": "N", "depth_ang": 1.43, "moved_outwards_ang": 0.02, "moved_sideways_ang": 0.0, "neighbours_ang": "2 Ti at 1.980, 4 Ti at 2.120", "bader_charge_e": -1.84}], "structure": {"cell_ang": [[2.992, 0.0, 0.0], [0.0, 4.231, 0.0], [0.0, 0.0, 27.5]], "atoms_ang": ["Ti 2.992 4.231 6.427", "N 0.000 -2.116 6.292", "Ti 4.488 6.347 7.641", "N 1.496 0.000 7.724", "Ti 5.984 8.463 9.230", "N 2.992 2.116 9.257", "Ti 7.480 10.579 10.751", "N 4.488 4.231 10.736", "Ti 8.976 12.694 12.234", "N 5.984 6.347 12.234", "Ti 10.472 14.810 13.730", "N 7.480 8.463 13.730", "Ti 11.968 16.926 15.226", "N 8.976 10.579 15.226", "Ti 13.464 19.041 16.709", "N 10.472 12.694 16.725", "Ti 14.960 21.157 18.230", "N 11.968 14.810 18.204", "Ti 16.456 23.273 19.819", "N 13.464 16.926 19.737", "Ti 17.952 25.389 21.033", "N 14.960 19.041 21.168"]}}, "slab_in_the_wider_cell_r2SCAN": {"cell": "4.23 × 5.98 Å", "sort": "a stepped cut, which shares the atoms otherwise between the sides", "work_function_eV": 2.83, "outermost_atoms_of_either_face": [{"element": "N", "depth_ang": 0.0, "neighbours_ang": "2 Ti at 2.062, 2 Ti at 2.124", "bader_charge_e": -1.71}, {"element": "Ti", "depth_ang": 0.19, "neighbours_ang": "2 N at 1.913, 2 N at 2.124", "bader_charge_e": 1.8}, {"element": "N", "depth_ang": 1.42, "neighbours_ang": "1 Ti at 1.913, 1 Ti at 2.059, 2 Ti at 2.118, 1 Ti at 2.181", "bader_charge_e": -1.72}, {"element": "Ti", "depth_ang": 1.5, "neighbours_ang": "1 N at 2.017, 1 N at 2.060, 3 N at 2.119", "bader_charge_e": 1.72}], "structure": {"cell_ang": [[0.0, 4.231, 0.0], [-5.984, 0.0, 0.0], [0.0, 0.0, 29.0]], "atoms_ang": ["Ti 2.992 -4.231 6.493", "N 1.525 -4.231 7.719", "Ti 7.564 -6.347 7.807", "N 2.993 -2.116 6.303", "Ti 4.405 -6.347 7.803", "N 2.993 -6.347 9.243", "Ti 8.974 -8.463 9.331", "N 4.460 -4.231 7.720", "Ti 5.985 -8.463 9.104", "N 4.513 -8.463 10.732", "Ti 10.484 -10.579 10.719", "N 5.984 -6.347 9.218", "Ti 7.472 -10.579 10.728", "N 5.984 -10.579 12.223", "Ti 11.971 -12.694 12.223", "N 7.454 -8.463 10.729", "Ti 8.975 -12.694 12.257", "N 7.480 -12.694 13.730", "Ti 13.464 -14.810 13.730", "N 8.978 -10.579 12.223", "Ti 10.472 -14.810 13.730", "N 8.976 -14.810 15.226", "Ti 14.960 -16.926 15.226", "N 10.472 -12.694 13.730", "Ti 11.968 -16.926 15.226", "N 10.470 -16.926 16.733", "Ti 16.457 -19.041 16.699", "N 11.968 -14.810 15.226", "Ti 13.460 -19.041 16.734", "N 11.993 -19.041 18.228", "Ti 17.960 -21.157 18.229", "N 13.464 -16.926 16.734", "Ti 14.947 -21.157 18.238", "N 13.463 -21.157 19.738", "Ti 19.447 -23.273 19.853", "N 14.935 -19.041 18.225", "Ti 16.457 -23.273 19.626", "N 14.987 -23.273 21.237", "Ti 21.026 -25.389 21.154", "N 16.454 -21.157 19.714", "Ti 17.868 -25.389 21.150", "N 16.454 -25.389 22.654", "Ti 22.439 -27.504 22.464", "N 17.923 -23.273 21.238"]}}, "notes_on_the_results": {"doubts": ["From either of two starts, a single point for PBEsol's value kept under half the moments of the state that it repeats, so it may be another magnetic state's.", "r²SCAN gave the host's atoms at the faces moments of up to 0.47 μB, though the crystal isn't a magnet. It tends to overstate metals' magnetism."]}, "run_times": ["r²SCAN relaxation of the crystal, in VASP (2 atoms): 165 s on 16 vCPUs (AMD EPYC).", "a search of cuts and their faces on the learned potential PET-MAD (22 atoms): 102 s on 16 vCPUs (AMD EPYC).", "r²SCAN relaxation of a slab, in VASP, 5 runs (22 to 44 atoms): 817 to 4,940 s each on 32 vCPUs (AMD EPYC, Intel Xeon).", "r²SCAN trial of moments, in VASP, 2 runs (22 to 44 atoms): 881 to 4,106 s each on 32 vCPUs (AMD EPYC).", "r²SCAN relaxation of a slab, from a shake, in VASP (22 atoms): 1,907 s on 32 vCPUs (AMD EPYC).", "r²SCAN single point of the closed cell, in VASP (22 atoms): 947 s on 32 vCPUs (AMD EPYC).", "r²SCAN single point of a slab, in VASP, 4 runs (22 to 44 atoms): 671 to 2,657 s each on 32 vCPUs (AMD EPYC, Intel Xeon).", "r²SCAN single point of a partly opened cut, in VASP, 11 runs (22 atoms): 676 to 5,117 s each on 32 vCPUs (AMD EPYC, Intel Xeon).", "PBEsol relaxation of the crystal, in VASP (2 atoms): 27 s on 16 vCPUs (AMD EPYC).", "PBEsol single point of the closed cell, in VASP (22 atoms): 524 s on 32 vCPUs (AMD EPYC).", "PBEsol single point of a slab, in VASP, 5 runs (22 to 44 atoms): 514 to 1,457 s each on 32 vCPUs (AMD EPYC, Intel Xeon).", "PBEsol single point of a partly opened cut, in VASP (22 atoms): 538 s on 32 vCPUs (AMD EPYC).", "RPBE relaxation of the crystal, in VASP (2 atoms): 20 s on 16 vCPUs (AMD EPYC).", "RPBE single point of the closed cell, in VASP (22 atoms): 458 s on 32 vCPUs (Intel Xeon).", "RPBE single point of a slab, in VASP, 5 runs (22 to 44 atoms): 526 to 2,166 s each on 32 vCPUs (AMD EPYC).", "RPBE single point of a partly opened cut, in VASP (22 atoms): 575 s on 32 vCPUs (AMD EPYC).", "r²SCAN+rVV10 single point of the closed cell, in VASP (22 atoms): 658 s on 32 vCPUs (AMD EPYC).", "r²SCAN+rVV10 single point of a slab, in VASP, 4 runs (22 to 44 atoms): 795 to 2,567 s each on 32 vCPUs (AMD EPYC).", "r²SCAN+rVV10 single point of a partly opened cut, in VASP (22 atoms): 933 s on 32 vCPUs (AMD EPYC).", "a search of faces in a wider cell on the learned potential PET-MAD, 6 runs (44 atoms): 332 to 1,021 s each on 16 vCPUs (AMD EPYC).", "r²SCAN phonons and stiffness of the unstrained crystal, in VASP (32 atoms): 1,745 s on 32 vCPUs (AMD EPYC)."]}